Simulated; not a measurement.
{"formula": "KNaSnF6", "space_group": "Pna2_1", "property": "band gap", "method": {"name": "HSE06, without phonons or spin–orbit coupling, but for the values that name the coupling", "program": "dft"}, "notes": ["HSE06's band edges were sought on its k-mesh, at points where the ground state's bands lie at or near their edges, and where its own levels pointed to a narrower gap. So a place that symmetry doesn't fix is usually taken from those bands, and is only rough.", "The change that spin–orbit coupling makes to the gap is from HSE06 made self-consistent with it.", "Coordinates of k are in the reciprocal axes of the conventional cell."], "values": {"band_gap_eV": 7.88, "gap_type": "indirect", "valence_top_at": "near k = (0.5, 0.5, 0.39)", "conduction_bottom_at": "Γ", "least_direct_gap_eV": 7.92, "least_direct_gap_at": "Γ", "band_gap_with_spin_orbit_eV": 7.88, "least_direct_gap_with_spin_orbit_eV": 7.92}, "structure": {"cell": {"a": 11.779, "b": 5.977, "c": 8.11}, "sites": [["K", "4a", 0.0445, 0.0386, 0], ["Na", "4a", 0.1478, 0.5563, 0.2459], ["Sn", "4a", 0.1355, 0.5512, 0.7439], ["F", "4a", 0.0105, 0.2875, 0.282], ["F", "4a", 0.0408, 0.2814, 0.7027], ["F", "4a", 0.125, 0.6497, 0.5129], ["F", "4a", 0.141, 0.4538, 0.9763], ["F", "4a", 0.2092, 0.8342, 0.8069], ["F", "4a", 0.2198, 0.8996, 0.197]], "relaxed_in": "r²SCAN", "starting_structure": "a measured one from the Crystallography Open Database"}, "ground_state": {"method": "r²SCAN", "program": "dft", "energy_above_hull_meV_per_atom": 0, "band_gap_eV": 6.42, "band_gap_with_spin_orbit_eV": 6.42, "magnetic_order": "none"}, "notes_on_the_results": {"on_the_method": {"known_error": "In our tests on 19 halides to which it gave over 6 eV, HSE06 was 2 eV narrower than the measured gap on average."}}, "run_times": {"this_property": ["HSE06 single point with band energies (36 atoms, 18 k-points, bands at 7 k-points): 37 s on 32 vCPUs (AMD EPYC).", "HSE06 single point with band energies (36 atoms, 8 k-points, bands at 1 k-point): 27 s on 16 vCPUs (AMD EPYC).", "HSE06+SOC single point with band energies (36 atoms, 8 k-points, bands at 1 k-point): 2.1 min on 32 vCPUs (AMD EPYC).", "Together these used 95 vCPU-minutes."]}}